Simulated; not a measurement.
{"formula": "Zr2PdGa3", "space_group": "P6_3/mmc", "property": "electric field gradients and quadrupole couplings", "method": {"name": "r²SCAN", "program": "our DFT code", "known_error": "In our tests on 74 crystals, none a known magnet or with a U, 83 quadrupole couplings lay typically 10% from the measured ones, but small ones can be far off, and in four salts with nearly degenerate d orbitals Fe's Mössbauer splittings were mostly 1.6 to 3 times too large."}, "notes": ["The gradients are for atoms at rest. Vzz is the tensor's principal value of largest size. A coupling is the size of eQVzz/h, for the isotope's tabulated quadrupole moment Q (Stone, IAEA, INDC(NDS)-0833, 2021).", "The gradient at Pd is what is left of large parts that cancel. In our repeats of gradients over 0.3 × 10²¹ V/m² that passed our other checks, our DFT code's and VASP's sizes differed by over a quarter at 3 of 36 sites of Pd and 12 of 55 of Pt.", "The gradients are those of the magnetic state, whose order, uneven filling of the orbitals or slight distortion can give a site a gradient or an asymmetry that the structure's symmetry forbids. Where it makes a site's atoms differ, the largest is given. An NQR line leaves out the hyperfine field of that order, which would split it.", "The remaining notes are on the crystal's structure and ground state.", "r²SCAN can give a metal moments that are too large, or that the real one lacks, and can choose the wrong order."], "caution": "Some of these results are doubtful; see the notes after them.", "values": {"sites": {"Zr": {"Vzz_1e21_V_per_m2": 1.11, "asymmetry": 0.0, "isotope": "91Zr", "quadrupole_coupling_size_MHz": 4.7, "highest_NQR_line_MHz": 1.41}, "Pd": {"Vzz_1e21_V_per_m2": 2.66, "asymmetry": 0.0, "isotope": "105Pd", "quadrupole_coupling_size_MHz": 42.4, "highest_NQR_line_MHz": 12.7}, "Ga": {"Vzz_1e21_V_per_m2": 5.87, "asymmetry": 0.83, "Vzz_axis": "at right angles to c", "isotope": "69Ga", "quadrupole_coupling_size_MHz": 24.3, "highest_NQR_line_MHz": 13.5}}}, "structure": {"cell": {"a": 5.319, "c": 8.312}, "sites": [["Zr", "4f", "1/3", "2/3", 0.0701], ["Pd", "2a", 0, 0, 0], ["Ga", "6h", 0.8287, 0.6574, 0.25]], "relaxed_in": "r²SCAN", "starting_structure": "a calculated one from the Alexandria database"}, "ground_state": {"method": "r²SCAN", "program": "our DFT code", "energy_above_hull_meV_per_atom": 35, "magnetic_order": "ferromagnetic", "kind_of_order_is_decided_in_this_method": false}, "notes_on_the_results": {"notes": ["By Löwdin's projections, Ga's p orbital along the axis of Vzz holds 0.67 electrons, and the two across it 0.88 each on average. These counts move charge from anions to cations, so they compare only between sites with like neighbours, and to about 0.03 electron. In our tests such counts followed large changes of a gradient, but not always those of about 10%.", "At Zr and Pd, a coarser mesh of k-points may change the gradient by up to a quarter, or by 0.04 × 10²¹ V/m² where it is small.", "Where the asymmetry is near 1, Vzz's sign and axis say little.", "The remaining notes are on the crystal's structure and ground state.", "Another structure of this formula, one from Alexandria in space group Cm, lies 21 meV per atom below the crystal.", "The magnetic order is undecided, since the lowest states are too close to rank with confidence."]}, "run_times": {"this_property": ["Our DFT code, r²SCAN single point with electric field gradients, 2 runs (12 atoms, spin-polarised): 20 s (600 k-points) and 65 s (1,152 k-points) on 16 vCPUs (Intel Xeon).", "Our DFT code, r²SCAN single point (12 atoms, 600 k-points, spin-polarised): 65 s on 16 vCPUs (Intel Xeon).", "Together these used 40 vCPU-minutes."]}}